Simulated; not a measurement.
{"material": "amorphous Ge₀.₇Ga₀.₃O₁.₈₅ on 4H-SiC", "family": "amorphous insulators on GaN and silicon carbide", "design": {"channel": "4H-SiC", "host": "Ge", "guest": "Ga", "share": 0.3, "nitrogen": 0}, "what": "one cell of amorphous Ge₀.₇Ga₀.₃O₁.₈₅", "formula": "Ga12Ge28O74", "method": "Quenched from the melt with the learned potential PET-MAD, which also gave the vibrations, and relaxed with its cell in r²SCAN (our DFT code). The gap with vibrations is from one snapshot, so its difference from the gap at rest is noisy. A gap is at Γ. It passes over one filled level for every 20 anions, and up to as many empty ones that are spread over fewer than ten atoms. The optical permittivity is from r²SCAN in VASP.", "check_against_measurements": {"summary": "Barriers for holes were compared with 18 photoemission values from three groups, mostly of simple oxides on GaN. A change of insulator within one group's values was 0.63 eV off, against 1.03 eV for predicting no change, but among the metal oxides alone it was hardly better than predicting no change. Barriers for electrons failed the same check (1.6 eV off, no better than no change), and oxynitrides, the interface's own dipole and the other properties are unchecked.", "properties": {"barrier for holes": {"bar": "missed, with an error in a change of 0.63 eV, where 0.5 was allowed and predicting no change gives 1.03", "least_change_taken_as_resolved": "0.65 eV"}}, "failed": {"barrier for electrons": "an error in a change of 1.63 eV, against a bar of 0.50 and 1.60 for predicting no change"}}, "known_limit": "Against 12 measured cases on GaN and SiC, ten of this method's conduction edges were within about 0.8 eV, as often high as low. MgO's was about 3 eV too low, and that of an oxide of Al and Ti 1.5 eV too high. So a change in the barrier for electrons between insulators was no better than predicting none.", "caveats": ["By our own rule, a cell is partly crystallised if its cations' strongest Bragg peak is over half a perfect crystal's. Glassy ones have 0.15 to 0.4 of it, and some lie between.", "The hybrid's gaps of these glasses can miss those of real films by about 2 eV either way. Silica's is 9.9 eV against a measured 8.9 (Afanas'ev and Stesmans, 2000), and MgO's barriers on GaN are 2.3 eV for holes and 0.1 for electrons, against a measured 1.2 and 2.8 (Supardan and colleagues, 2019)."], "quench_ps": 14.7, "partly_crystallised": false, "density_g_cm3": 4.054, "optical_permittivity_zz": 2.827, "gap_ev": {"r2scan": 3.241, "hse06": 4.452, "dielectric_dependent_pbe0": 6.298, "dielectric_dependent_pbe0_with_vibrations": 5.923}, "cations": {"Ga": {"anions_around": 4.25, "median_bond_angstrom": 1.854}, "Ge": {"anions_around": 4.107, "median_bond_angstrom": 1.753}}, "largest_force_left_ev_angstrom": 0.038, "structure_from_learned_potential": {"lattice_angstrom": [[11.859, 0.0, 0.0], [0.0, 11.859, 0.0], [0.0, 0.0, 11.859]], "sites_fractional": [["O", 0.8763, 0.6251, 0.9607], ["Ga", 0.2619, 0.5592, 0.1396], ["O", 0.202, 0.0777, 0.708], ["O", 0.6276, 0.3468, 0.7494], ["Ge", 0.6121, 0.8132, 0.3132], ["O", 0.7331, 0.8464, 0.3908], ["Ge", 0.1236, 0.1989, 0.6725], ["O", 0.9585, 0.9205, 0.1358], ["Ge", 0.0815, 0.7242, 0.6986], ["O", 0.946, 0.6741, 0.7255], ["O", 0.1434, 0.0721, 0.1664], ["Ge", 0.0015, 0.586, 0.2769], ["O", 0.3389, 0.0673, 0.2758], ["Ge", 0.2774, 0.0137, 0.6], ["O", 0.5034, 0.9117, 0.341], ["O", 0.3527, 0.1277, 0.522], ["Ge", 0.8358, 0.3729, 0.8835], ["Ge", 0.2251, 0.6094, 0.5162], ["O", 0.2318, 0.3002, 0.6553], ["Ge", 0.008, 0.0382, 0.2135], ["O", 0.0933, 0.8544, 0.3126], ["O", 0.181, 0.6847, 0.7985], ["O", 0.2023, 0.9648, 0.4875], ["O", 0.7769, 0.8872, 0.7323], ["O", 0.5268, 0.4816, 0.3536], ["Ge", 0.9278, 0.9176, 0.7649], ["O", 0.1695, 0.4319, 0.8522], ["O", 0.5713, 0.2374, 0.9677], ["Ge", 0.7105, 0.7612, 0.6721], ["O", 0.1698, 0.2648, 0.3709], ["O", 0.3954, 0.5915, 0.2151], ["Ge", 0.6006, 0.4044, 0.619], ["O", 0.0558, 0.1733, 0.5475], ["O", 0.9295, 0.0575, 0.7352], ["O", 0.2799, 0.7082, 0.3956], ["O", 0.3763, 0.6237, 0.5494], ["O", 0.594, 0.1466, 0.5367], ["Ga", 0.4089, 0.5989, 0.3776], ["Ge", 0.2064, 0.772, 0.2824], ["O", 0.1294, 0.7193, 0.5563], ["O", 0.1387, 0.6496, 0.2205], ["Ge", 0.6398, 0.3293, 0.0562], ["Ge", 0.2354, 0.432, 0.721], ["O", 0.1568, 0.2434, 0.9984], ["Ga", 0.8067, 0.556, 0.0776], ["Ga", 0.5548, 0.57, 0.216], ["Ge", 0.4417, 0.5858, 0.6784], ["O", 0.1159, 0.7856, 0.0175], ["O", 0.6748, 0.5895, 0.1358], ["O", 0.0839, 0.0164, 0.9468], ["O", 0.5409, 0.3894, 0.1529], ["Ga", 0.5782, 0.2168, 0.8156], ["O", 0.7773, 0.699, 0.5585], ["O", 0.6191, 0.2507, 0.337], ["Ge", 0.1785, 0.1007, 0.0238], ["Ga", 0.8104, 0.1514, 0.7216], ["O", 0.038, 0.2493, 0.7805], ["O", 0.208, 0.4257, 0.1869], ["O", 0.9939, 0.0417, 0.3652], ["Ga", 0.6704, 0.965, 0.8402], ["Ga", 0.2994, 0.1794, 0.3675], ["O", 0.7167, 0.975, 0.9796], ["Ge", 0.4592, 0.8397, 0.7385], ["Ge", 0.4061, 0.9476, 0.2367], ["O", 0.5139, 0.9245, 0.8508], ["O", 0.3617, 0.9066, 0.6533], ["O", 0.9197, 0.148, 0.1736], ["O", 0.6502, 0.8153, 0.1733], ["O", 0.2721, 0.4976, 0.4168], ["O", 0.3751, 0.4736, 0.7444], ["O", 0.1683, 0.5249, 0.6278], ["O", 0.2775, 0.615, 0.0011], ["Ge", 0.5147, 0.3445, 0.2986], ["Ga", 0.9329, 0.1512, 0.4647], ["O", 0.5789, 0.8229, 0.6484], ["O", 0.9186, 0.6781, 0.3581], ["O", 0.8125, 0.1733, 0.5665], ["O", 0.38, 0.3015, 0.3215], ["O", 0.6932, 0.0539, 0.2195], ["Ge", 0.8461, 0.7707, 0.4471], ["O", 0.4327, 0.6984, 0.7713], ["Ga", 0.6504, 0.9537, 0.1111], ["Ga", 0.3992, 0.9522, 0.9701], ["O", 0.9346, 0.8681, 0.5123], ["Ge", 0.4673, 0.1989, 0.5937], ["O", 0.8444, 0.471, 0.7747], ["Ge", 0.7817, 0.1675, 0.2222], ["O", 0.5488, 0.6825, 0.3418], ["O", 0.5767, 0.5498, 0.6331], ["O", 0.4513, 0.1712, 0.7355], ["O", 0.0567, 0.4814, 0.3663], ["Ge", 0.0192, 0.8955, 0.0035], ["O", 0.9245, 0.5284, 0.1713], ["O", 0.9616, 0.378, 0.9623], ["Ge", 0.6974, 0.2323, 0.4692], ["O", 0.3232, 0.838, 0.9038], ["O", 0.7056, 0.3725, 0.5211], ["O", 0.3171, 0.0774, 0.9888], ["O", 0.0558, 0.8703, 0.7085], ["Ge", 0.2253, 0.7317, 0.9327], ["O", 0.8045, 0.2387, 0.8473], ["O", 0.8169, 0.2046, 0.3683], ["Ga", 0.0638, 0.9181, 0.4488], ["O", 0.4743, 0.3438, 0.5611], ["O", 0.6683, 0.0955, 0.7612], ["Ge", 0.1836, 0.4049, 0.3298], ["O", 0.7176, 0.673, 0.7885], ["O", 0.3094, 0.8378, 0.1995], ["O", 0.4818, 0.9584, 0.1044], ["Ge", 0.0831, 0.3229, 0.9019], ["O", 0.9189, 0.8623, 0.9015], ["O", 0.7331, 0.4283, 0.9831], ["Ge", 0.8503, 0.6122, 0.8195], ["O", 0.749, 0.2838, 0.1418]]}, "structure_after_r2scan": {"lattice_angstrom": [[11.678, -0.052, 0.253], [-0.052, 12.246, -0.167], [0.253, -0.167, 11.622]], "sites_fractional": [["O", 0.876, 0.6244, 0.9577], ["Ga", 0.2729, 0.5614, 0.133], ["O", 0.1998, 0.0819, 0.7122], ["O", 0.615, 0.3532, 0.7585], ["Ge", 0.6125, 0.8108, 0.3053], ["O", 0.7398, 0.84, 0.3748], ["Ge", 0.1281, 0.1984, 0.6691], ["O", 0.9537, 0.917, 0.1403], ["Ge", 0.0755, 0.7265, 0.6987], ["O", 0.9372, 0.6769, 0.7201], ["O", 0.1441, 0.0666, 0.1627], ["Ge", 0.0097, 0.5826, 0.2749], ["O", 0.3276, 0.058, 0.29], ["Ge", 0.277, 0.0105, 0.6033], ["O", 0.5052, 0.9098, 0.3438], ["O", 0.3514, 0.1252, 0.5229], ["Ge", 0.8312, 0.3799, 0.8758], ["Ge", 0.2218, 0.5992, 0.5177], ["O", 0.2362, 0.2987, 0.6496], ["Ge", 0.0053, 0.0344, 0.2126], ["O", 0.0937, 0.847, 0.3143], ["O", 0.1759, 0.6883, 0.7959], ["O", 0.2016, 0.9525, 0.4947], ["O", 0.7718, 0.8852, 0.734], ["O", 0.5263, 0.4871, 0.3634], ["Ge", 0.9231, 0.9169, 0.7661], ["O", 0.1732, 0.4215, 0.8579], ["O", 0.5643, 0.2418, 0.9736], ["Ge", 0.7025, 0.761, 0.6761], ["O", 0.1702, 0.2705, 0.3626], ["O", 0.4071, 0.5883, 0.2085], ["Ge", 0.5959, 0.4049, 0.6247], ["O", 0.0664, 0.1649, 0.5413], ["O", 0.9253, 0.053, 0.7397], ["O", 0.2807, 0.7022, 0.3956], ["O", 0.373, 0.6228, 0.5511], ["O", 0.5975, 0.1492, 0.5329], ["Ga", 0.4114, 0.6049, 0.3763], ["Ge", 0.2104, 0.7677, 0.2858], ["O", 0.1235, 0.7049, 0.5548], ["O", 0.1475, 0.6478, 0.2174], ["Ge", 0.6439, 0.3272, 0.0582], ["Ge", 0.2352, 0.4275, 0.719], ["O", 0.1402, 0.2364, 0.9991], ["Ga", 0.8204, 0.5517, 0.0809], ["Ga", 0.5662, 0.5635, 0.2186], ["Ge", 0.4383, 0.5877, 0.6794], ["O", 0.1187, 0.7915, 0.0189], ["O", 0.7044, 0.5967, 0.1703], ["O", 0.0794, 0.011, 0.9429], ["O", 0.5544, 0.3972, 0.1628], ["Ga", 0.5749, 0.2202, 0.8175], ["O", 0.7662, 0.7011, 0.5537], ["O", 0.6296, 0.264, 0.3391], ["Ge", 0.172, 0.0996, 0.0169], ["Ga", 0.813, 0.151, 0.7246], ["O", 0.0329, 0.2502, 0.7764], ["O", 0.221, 0.4289, 0.1775], ["O", 0.9928, 0.0369, 0.3666], ["Ga", 0.6659, 0.9724, 0.8368], ["Ga", 0.2981, 0.1827, 0.3674], ["O", 0.7168, 0.9912, 0.9759], ["Ge", 0.4431, 0.838, 0.7523], ["Ge", 0.4051, 0.9471, 0.2453], ["O", 0.5117, 0.9292, 0.8541], ["O", 0.3612, 0.9102, 0.6581], ["O", 0.9225, 0.1409, 0.1686], ["O", 0.6441, 0.8214, 0.1596], ["O", 0.2761, 0.4951, 0.413], ["O", 0.3736, 0.475, 0.7429], ["O", 0.1651, 0.5156, 0.6305], ["O", 0.2854, 0.6254, 0.9958], ["Ge", 0.5202, 0.3517, 0.3112], ["Ga", 0.9389, 0.1534, 0.4625], ["O", 0.5695, 0.8179, 0.6577], ["O", 0.9221, 0.6711, 0.3583], ["O", 0.8196, 0.1808, 0.5699], ["O", 0.3873, 0.295, 0.317], ["O", 0.6898, 0.0584, 0.2235], ["Ge", 0.8441, 0.7674, 0.4423], ["O", 0.422, 0.697, 0.7763], ["Ga", 0.6504, 0.9599, 0.1104], ["Ga", 0.3977, 0.9592, 0.9739], ["O", 0.9291, 0.8634, 0.5132], ["Ge", 0.4659, 0.1984, 0.5935], ["O", 0.8381, 0.4757, 0.7684], ["Ge", 0.7818, 0.1679, 0.2191], ["O", 0.5504, 0.685, 0.3413], ["O", 0.5754, 0.5468, 0.6334], ["O", 0.4473, 0.1752, 0.7386], ["O", 0.0608, 0.4819, 0.3639], ["Ge", 0.0171, 0.8929, 0.0026], ["O", 0.9469, 0.5242, 0.1594], ["O", 0.9544, 0.3832, 0.9577], ["Ge", 0.7039, 0.2373, 0.4722], ["O", 0.3245, 0.8443, 0.8958], ["O", 0.7117, 0.3721, 0.5299], ["O", 0.314, 0.0803, 0.9782], ["O", 0.0539, 0.8687, 0.7056], ["Ge", 0.228, 0.734, 0.9288], ["O", 0.7954, 0.2486, 0.8439], ["O", 0.8235, 0.2052, 0.3662], ["Ga", 0.0607, 0.918, 0.4501], ["O", 0.4756, 0.3384, 0.5583], ["O", 0.6656, 0.0997, 0.7608], ["Ge", 0.1887, 0.4061, 0.3225], ["O", 0.7093, 0.6747, 0.7921], ["O", 0.3159, 0.8352, 0.202], ["O", 0.4785, 0.9687, 0.1076], ["Ge", 0.0776, 0.3194, 0.9029], ["O", 0.9156, 0.858, 0.9024], ["O", 0.7307, 0.432, 0.9877], ["Ge", 0.8416, 0.6135, 0.8167], ["O", 0.7569, 0.2751, 0.1303]]}, "run_times": ["r²SCAN and HSE06 on the channel's crystal in our DFT code (8 atoms): 8 s on 16 vCPUs (Intel Xeon).", "melt, quench and vibrations of the glass with PET-MAD, 6 runs (114 atoms): 1,743 to 1,894 s each on 4 vCPUs (AMD EPYC).", "r²SCAN relaxation of the glass in our DFT code, 6 runs (114 atoms): 150 to 1,273 s each on 16 vCPUs (Intel Xeon).", "levels of the glass in our DFT code, once with HSE06 and twice with dielectric-dependent PBE0, 6 runs (114 atoms): 797 to 2,028 s each on 16 vCPUs (AMD EPYC, Intel Xeon).", "melt and quench of the insulator on the channel with PET-MAD, 10 runs (294 atoms): 966 to 7,443 s each on 16 vCPUs (AMD EPYC, Intel Xeon).", "r²SCAN relaxation of the stack in our DFT code, 10 runs (390 atoms): 240 to 1,177 s each on 16 vCPUs (Intel Xeon)."]}